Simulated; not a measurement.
{"formula": "C18H14O2", "space_group": "P-1", "property": "electric field gradients and quadrupole couplings", "method": {"name": "r²SCAN+rVV10", "program": "dft", "known_error": "In our tests on 74 crystals, 83 quadrupole couplings of various elements lay typically 10% from the measured ones, and within 25% four times in five, though small ones can be far off."}, "notes": ["The gradients are for atoms at rest. Vzz is the tensor's principal value of largest size. A coupling is the size of eQVzz/h, for the isotope's tabulated quadrupole moment Q (Stone, IAEA, INDC(NDS)-0833, 2021). A site's number counts its element's sites in the structure's order.", "Our tests had no ²H. Where water or a CH₃, NH₃ or NH₄ group turns, a measured coupling is an average, and can be far smaller.", "The remaining notes are on the crystal's structure and ground state.", "In a crystal of molecules, the gap in r²SCAN+rVV10 was typically 35 to 45% narrower than by G₀W₀ in our tests."], "structure": {"cell": {"a": 7.596, "b": 8.447, "c": 11.092, "alpha": 79.96, "beta": 71.53, "gamma": 64.39}, "sites": [["C", "2i", 0.0092, 0.214, 0.4256], ["C", "2i", 0.0559, 0.6374, 0.6538], ["C", "2i", 0.0477, 0.4702, 0.3123], ["C", "2i", 0.1712, 0.1763, 0.4734], ["C", "2i", 0.2149, 0.4353, 0.3574], ["C", "2i", 0.2256, 0.2653, 0.9466], ["C", "2i", 0.2468, 0.0866, 0.9257], ["C", "2i", 0.2569, 0.9564, 0.0269], ["C", "2i", 0.2577, 0.045, 0.8079], ["C", "2i", 0.2615, 0.9838, 0.148], ["C", "2i", 0.2716, 0.289, 0.4436], ["C", "2i", 0.2717, 0.7884, 0.0051], ["C", "2i", 0.2713, 0.88, 0.7869], ["C", "2i", 0.2835, 0.8526, 0.2412], ["C", "2i", 0.2771, 0.7539, 0.8835], ["C", "2i", 0.2832, 0.6589, 0.1051], ["C", "2i", 0.29, 0.689, 0.2215], ["C", "2i", 0.3226, 0.5504, 0.3244], ["H", "2i", -0.0028, 0.5875, 0.2527], ["H", "2i", 0.071, 0.8717, 0.5482], ["H", "2i", 0.0787, 0.3363, 0.0128], ["H", "2i", 0.1891, 0.6043, 0.6854], ["H", "2i", 0.2217, 0.0627, 0.5364], ["H", "2i", 0.2385, 0.3422, 0.8568], ["H", "2i", 0.2526, 0.1091, 0.1666], ["H", "2i", 0.259, 0.1409, 0.7289], ["H", "2i", 0.2792, 0.8525, 0.6931], ["H", "2i", 0.2979, 0.8719, 0.3311], ["H", "2i", 0.2884, 0.626, 0.8683], ["H", "2i", 0.2954, 0.5319, 0.0869], ["H", "2i", 0.343, 0.2575, 0.9872], ["H", "2i", 0.4551, 0.3581, 0.4769], ["O", "2i", 0.417, 0.2555, 0.4993], ["O", "2i", 0.445, 0.5353, 0.3828]], "relaxed_in": "r²SCAN+rVV10", "starting_structure": "a measured one from the Crystallography Open Database"}, "values": {"sites": {"C1": {"Vzz_1e21_V_per_m2": 3.44, "asymmetry": 0.15}, "C2": {"Vzz_1e21_V_per_m2": 2.37, "asymmetry": 0.1}, "C3": {"Vzz_1e21_V_per_m2": 3.38, "asymmetry": 0.24}, "C4": {"Vzz_1e21_V_per_m2": 1.96, "asymmetry": 0.35}, "C5": {"Vzz_1e21_V_per_m2": 1.3, "asymmetry": 0.57}, "C6": {"Vzz_1e21_V_per_m2": 0.65, "asymmetry": 0.39}, "C7": {"Vzz_1e21_V_per_m2": 2.84, "asymmetry": 0.4}, "C8": {"Vzz_1e21_V_per_m2": 2.68, "asymmetry": 0.11}, "C9": {"Vzz_1e21_V_per_m2": 2.8, "asymmetry": 0.13}, "C10": {"Vzz_1e21_V_per_m2": 3.01, "asymmetry": 0.2}, "C11": {"Vzz_1e21_V_per_m2": -3.55, "asymmetry": 0.4}, "C12": {"Vzz_1e21_V_per_m2": 2.85, "asymmetry": 0.1}, "C13": {"Vzz_1e21_V_per_m2": 3.05, "asymmetry": 0.19}, "C14": {"Vzz_1e21_V_per_m2": 2.91, "asymmetry": 0.28}, "C15": {"Vzz_1e21_V_per_m2": 2.55, "asymmetry": 0.41}, "C16": {"Vzz_1e21_V_per_m2": 2.87, "asymmetry": 0.16}, "C17": {"Vzz_1e21_V_per_m2": 2.33, "asymmetry": 0.46}, "C18": {"Vzz_1e21_V_per_m2": 4.6, "asymmetry": 0.28}, "H1": {"Vzz_1e21_V_per_m2": 2.87, "asymmetry": 0.06, "isotope": "2H", "quadrupole_coupling_size_MHz": 0.199, "highest_NQR_line_MHz": 0.152}, "H2": {"Vzz_1e21_V_per_m2": 2.91, "asymmetry": 0.06, "isotope": "2H", "quadrupole_coupling_size_MHz": 0.201, "highest_NQR_line_MHz": 0.154}, "H3": {"Vzz_1e21_V_per_m2": 2.77, "asymmetry": 0.02, "isotope": "2H", "quadrupole_coupling_size_MHz": 0.191, "highest_NQR_line_MHz": 0.145}, "H4": {"Vzz_1e21_V_per_m2": 2.89, "asymmetry": 0.09, "isotope": "2H", "quadrupole_coupling_size_MHz": 0.2, "highest_NQR_line_MHz": 0.154}, "H5": {"Vzz_1e21_V_per_m2": 2.91, "asymmetry": 0.08, "isotope": "2H", "quadrupole_coupling_size_MHz": 0.201, "highest_NQR_line_MHz": 0.155}, "H6": {"Vzz_1e21_V_per_m2": 2.81, "asymmetry": 0.04, "isotope": "2H", "quadrupole_coupling_size_MHz": 0.194, "highest_NQR_line_MHz": 0.148}, "H7": {"Vzz_1e21_V_per_m2": 2.88, "asymmetry": 0.07, "isotope": "2H", "quadrupole_coupling_size_MHz": 0.199, "highest_NQR_line_MHz": 0.153}, "H8": {"Vzz_1e21_V_per_m2": 2.82, "asymmetry": 0.08, "isotope": "2H", "quadrupole_coupling_size_MHz": 0.195, "highest_NQR_line_MHz": 0.15}, "H9": {"Vzz_1e21_V_per_m2": 2.91, "asymmetry": 0.07, "isotope": "2H", "quadrupole_coupling_size_MHz": 0.201, "highest_NQR_line_MHz": 0.154}, "H10": {"Vzz_1e21_V_per_m2": 2.88, "asymmetry": 0.06, "isotope": "2H", "quadrupole_coupling_size_MHz": 0.199, "highest_NQR_line_MHz": 0.152}, "H11": {"Vzz_1e21_V_per_m2": 2.87, "asymmetry": 0.07, "isotope": "2H", "quadrupole_coupling_size_MHz": 0.199, "highest_NQR_line_MHz": 0.153}, "H12": {"Vzz_1e21_V_per_m2": 2.84, "asymmetry": 0.07, "isotope": "2H", "quadrupole_coupling_size_MHz": 0.196, "highest_NQR_line_MHz": 0.151}, "H13": {"Vzz_1e21_V_per_m2": 2.77, "asymmetry": 0.03, "isotope": "2H", "quadrupole_coupling_size_MHz": 0.191, "highest_NQR_line_MHz": 0.145}, "H14": {"Vzz_1e21_V_per_m2": 2.79, "asymmetry": 0.16, "isotope": "2H", "quadrupole_coupling_size_MHz": 0.193, "highest_NQR_line_MHz": 0.152}, "O1": {"Vzz_1e21_V_per_m2": 13.5, "asymmetry": 0.5, "Vzz_axis": "at 53° to the line to its nearest atom, an H", "isotope": "17O", "quadrupole_coupling_size_MHz": 8.36, "highest_NQR_line_MHz": 2.4}, "O2": {"Vzz_1e21_V_per_m2": -15.9, "asymmetry": 0.01, "Vzz_axis": "at 88° to its shortest bond (to C)", "isotope": "17O", "quadrupole_coupling_size_MHz": 9.84, "highest_NQR_line_MHz": 2.95}}}, "ground_state": {"method": "r²SCAN+rVV10", "program": "dft", "energy_above_hull_meV_per_atom": 164, "magnetic_order": "none"}, "notes_on_the_results": {"notes": ["By Löwdin's projections, O1's p orbital along the axis of Vzz holds 1.35 electrons, and the two across it 1.74 each on average; O2's p orbital along the axis of Vzz holds 1.83 electrons, and the two across it 1.46 each on average. These counts move charge from anions to cations, so they compare only between sites with like neighbours, and to about 0.03 electron. In our tests such counts followed large changes of a gradient, but not always those of about 10%.", "The remaining notes are on the crystal's structure and ground state.", "Its volume ends 7% smaller than in the measured structure from which it began. The calculation leaves out thermal and zero-point expansion."]}, "run_times": {"this_property": ["r²SCAN+rVV10 single point with electric field gradients (68 atoms, 75 k-points): 36 s on 16 vCPUs (Intel Xeon).", "r²SCAN+rVV10 single point (68 atoms, 75 k-points): 1.7 min on 16 vCPUs (Intel Xeon).", "Together these used 37 vCPU-minutes."]}}